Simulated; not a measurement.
{"step": "HCOOH* → CHOH* + O*", "covered_by": "Me-amd*, 4 in the cell, or 2.5 a nm²", "abbreviations": {"Me-amd": "N,N'-dimethylacetamidinate, C4H9N2"}, "face": "Rh(111)", "about": "Part of a network of reactions for the thermal atomic layer deposition of Rh on itself. The slab was cut from the crystal at rev-vdW-DF2's lattice (a = 3.811 Å), and is 6.6 Å thick, with its lowest 50% of atoms held. In rev-vdW-DF2's tests of this slab with Cl, CO and an adatom, a finer k-mesh than the energies' moved an energy of adsorption by up to 0.01 eV (0.6%), a wider cell (where the site was the same) by 0.04 eV (2.1%), and more held layers by 0.06 eV (3.0%), where the percentages are of those energies' mean size. The clean slab has no moment in rev-vdW-DF2, but r²SCAN+rVV10 has a magnetic state that is 3 meV an atom lower, which isn't used.", "method": "Plane-wave PAW DFT in our DFT code. rev-vdW-DF2 made the structures and vibrations, from starts that learned potentials proposed, and r²SCAN+rVV10, optB88-vdW and RPBE are single points on those structures. optB88-vdW is close kin to rev-vdW-DF2, so their agreement shows little. RPBE has no dispersion, so it binds large fragments too weakly, to the slab and to each other. A star marks what is adsorbed. Energies are electronic, with no zero-point energy unless they say so. PET-MAD ran with D3 dispersion. The slab is Rh100, with its lowest 50 atoms held, in a cell of 1.57 nm² by 25 Å, with a dipole correction. Its k-mesh is 2×2 shifted for structures and 3×3 for energies, which are extrapolated from a Gaussian smearing of 0.2 eV. Each energy had a search for lower electronic states. rev-vdW-DF2's also tested for a magnet, and the other methods have spin only where it found one. In a bond or a structure the slab's atoms are marked (s) and the layer's (l), and z is from the slab's highest atom under the layer alone. Atoms count as bonded within 1.22 times the sum of their covalent radii plus 0.1 Å, and hollows of different stacking aren't told apart. Wavenumbers are with the slab held still, so by the reduced mass the stretch of a bond to one of its atoms is too low, by up to about half where that atom is much the lighter. The layer is held still too, so the stretch of a heavy atom's bond to one of its light atoms can be several times too low. The layer's copies are spectators, and whatever the equation names is added to them. Every structure has that same count, which stay whole on the slab but are arranged anew, and its energy is taken against the layer alone, as its own search arranged it, which needn't be the lowest way. What is added can squeeze the spectators into the rest of a small cell, which can cost more than on a wide face at this coverage. Only a metal atom that is added, bare or in a complex, may bond to spectators, and not if one of its ligands is their like. Any other bond to one counts as another species, and so as another step. Whether such a layer would form, or last at a process's temperature, isn't tested here. Each reactant and product is at its lowest found, in a cell of its own with the whole layer.", "the_layer_alone_in_rev-vdW-DF2": {"copies_by_their_bonds": {"N to 1 Rh (×2)": 4}}, "search": "The learned potential PET-MAD began 18 scans and 40 guesses with the bonds half made, tried tops in 64 further arrangements of the spectators, and refined the lowest. DFT tried 3 of its lowest paths, and a lower one may exist. Moves between sites, of the spectators too, are taken to be faster than the step.", "known_errors": ["Against 15 barriers of small molecules on Ru, Rh, Ir and NiAl, derived from measurements (three are those of functionals that match molecular beams, one of them RPBE), the mean absolute error was 0.41 eV (46% of the mean size) in rev-vdW-DF2, 0.50 (55%) in r²SCAN+rVV10, 0.35 (39%) in optB88-vdW and 0.16 (18%) in RPBE. On average rev-vdW-DF2 put the 7 from the gas 0.56 eV (77%) too low, the 5 splittings on the surface 0.29 eV (31%) too low and the 3 recombinations 0.28 eV (22%) too high. In rev-vdW-DF2, 29 differences between them of over 0.2 eV (0.87 on average) were 58% off, and 86% had the right sign. So rev-vdW-DF2 missed our pass mark (0.2 eV and 25%, with differences under 50% off and 85% right in sign). RPBE met it. Trends between faces are barely tested. No measured case had a halogen, a precursor or a large ligand, or was on Mo or a silicide.", "That check is of clean faces. Among spectators only two values were checked, water's binding among O on Ru and CO's barrier to burning among O on Rh (with 0.44 of a layer, against the measured 0.5), and the mean absolute error was 0.18 eV (20% of the mean size) in rev-vdW-DF2, 0.33 (37%) in r²SCAN+rVV10, 0.18 (21%) in optB88-vdW and 0.27 (30%) in RPBE. These are too few for a pass.", "A lower arrangement may exist. A fragment that is no step's reactant has seldom had such a start.", "Of 161 random states and tops on covered faces, a search twice as long from another seed found one lower by over 0.1 eV for 29 (18%), by 1.12 eV at most, and only a higher one for 25. It found one for 1 of the 2 that had none.", "In 14 random cases with no spin in the narrower cells, VASP's r²SCAN+rVV10 gave the saddles' heights over their two ends within 0.008 eV of this program's on average (1.0% of their mean size), and 0.04 eV at worst."], "outcome": "The top is a saddle that was converged on DFT's forces, with a negative curvature along its mode. DFT relaxations from its two sides gave the structures before and after it. Those could stop at 0.05 eV/Å, so either may be a shelf and no true minimum.", "top_above_the_reactants_eV": {"covered": {"rev-vdW-DF2": 1.06, "r²SCAN+rVV10": 0.96, "optB88-vdW": 1.1, "RPBE": 1.62, "range": "0.66 eV, 56% of their mean size (0.14 eV without RPBE)"}}, "top_above_the_free_molecule_eV": {"covered": {"rev-vdW-DF2": 0.17, "r²SCAN+rVV10": -0.02, "optB88-vdW": 0.11, "RPBE": 1.43, "range": "1.45 eV, 335% of their mean size (0.19 eV without RPBE)", "signs": "too near zero to tell"}, "clean": {"rev-vdW-DF2": 0.29, "r²SCAN+rVV10": 0.11, "optB88-vdW": 0.27, "RPBE": 1.21}}, "top_above_the_products_eV": {"covered": {"rev-vdW-DF2": 0.86, "r²SCAN+rVV10": 0.91, "optB88-vdW": 0.84, "RPBE": 0.95, "range": "0.11 eV, 12% of their mean size (0.07 eV without RPBE)"}, "clean": {"rev-vdW-DF2": 0.84, "r²SCAN+rVV10": 0.92, "optB88-vdW": 0.81, "RPBE": 0.82}}, "reaction_energy_eV": {"covered": {"rev-vdW-DF2": 0.19, "r²SCAN+rVV10": 0.05, "optB88-vdW": 0.26, "RPBE": 0.67, "range": "0.62 eV, 212% of their mean size (0.21 eV without RPBE)", "signs": "agree"}}, "rise_of_the_top_from_the_clean_face_eV": {"rev-vdW-DF2": -0.12, "r²SCAN+rVV10": -0.13, "optB88-vdW": -0.16, "RPBE": 0.22, "range": "0.38 eV, 241% of their mean size (0.04 eV without RPBE)", "signs": "differ, but only by RPBE's"}, "rates": {"about": "By transition-state theory, at kT/h over the highest in free energy of the top and the two sides, with no tunnelling, diffusion or count of equivalent paths. Where two fragments meet, a constant is per site, and is to be multiplied by both coverages. The adsorbate's atoms vibrate harmonically on a rigid slab, with imaginary modes and those under 50 cm⁻¹ raised to that, which understates the entropy of what is loosely bound. They leave out the layer's own vibrations and the entropy of its arrangements.", "°C": [200, 300, 400], "forward": {"rev-vdW-DF2_zero_point_change_to_the_top_eV": -0.04, "rev-vdW-DF2_prefactor_over_the_top_at_300_°C_per_s": "7.8e+10", "log10_rate_constant_per_s": {"rev-vdW-DF2": [0.1, 2.0, 3.3], "r²SCAN+rVV10": [1.1, 2.8, 4.0], "optB88-vdW": [-0.4, 1.6, 3.0], "RPBE": [-5.9, -3.0, -0.9], "range": [7.0, 5.8, 4.9], "range_without_RPBE": [1.5, 1.2, 1.0]}}, "backward": {"rev-vdW-DF2_zero_point_change_to_the_top_eV": 0.01, "rev-vdW-DF2_prefactor_over_the_top_at_300_°C_per_s": "5.1e+12", "log10_rate_constant_per_s": {"rev-vdW-DF2": [3.4, 5.0, 6.2], "r²SCAN+rVV10": [2.9, 4.6, 5.8], "optB88-vdW": [3.7, 5.3, 6.4], "RPBE": [2.5, 4.3, 5.5], "range": [1.2, 1.0, 0.9], "range_without_RPBE": [0.8, 0.7, 0.6]}}, "from_the_gas": {"about": "Of an ideal gas that is trapped at every collision, and then either leaves or takes this step, on 15 sites a nm². It assumes a free way to where the path begins, which may be a ready hole in the layer, so the real chance may be orders of magnitude lower.", "collisions_per_site_and_s_at_10_Pa": [12000.0, 11000.0, 10000.0], "log10_chance_per_collision_if_the_way_in_is_free": {"rev-vdW-DF2": [-6.3, -5.9, -5.6], "r²SCAN+rVV10": [-4.3, -4.3, -4.2], "optB88-vdW": [-5.6, -5.4, -5.2], "RPBE": [-19.7, -17.0, -15.1], "range": [15.4, 12.7, 10.9], "range_without_RPBE": [2.0, 1.6, 1.4]}}}, "in_rev-vdW-DF2": {"apart": {"HCOOH*": "no bond to the slab", "CHOH*": "C to 2 Rh", "O*": "O to 3 Rh"}, "along_the_path": {"before": {"eV_against_the_top_on_the_structures_mesh": -0.81, "parting_O1–C2_Å": 1.38, "bonded": "O to 2 Rh; C to 1 Rh"}, "top": {"eV_against_the_top_on_the_structures_mesh": 0.0, "parting_O1–C2_Å": 2.05, "bonded": "O to 2 Rh; C to 1 Rh"}, "after": {"eV_against_the_top_on_the_structures_mesh": -0.59, "parting_O1–C2_Å": 3.04, "bonded": "O to 3 Rh; C to 1 Rh"}}, "at_the_top": {"bonds_to_the_slab_Å": {"O1–Rh(s)": [2.01, 2.02], "C2–Rh(s)": [1.95]}, "own_bonds_Å": {"C2–H3": 1.1, "C2–O4": 1.33, "O4–H5": 1.0}, "bader_charge_e": -0.67, "bader_charges_e": {"O1": -0.78, "C2": 0.61, "H3": 0.06, "O4": -1.1, "H5": 0.53}, "work_function_eV": {"the_layer_alone": 3.09, "with_it": 3.18}, "wavenumbers_cm-1": "390i 100 138 258 293 354 475 535 603 898 1141 1174 1351 2972 3097", "to_the_nearest_spectators_Å": ["H5–H(l) 2.42", "O1–H(l) 2.56", "O4–N(l) 3.11"], "structure_Å": "O1 0.00 0.00 1.38; C2 1.72 -1.01 1.88; H3 2.06 -0.14 2.47; O4 1.28 -1.97 2.70; H5 1.03 -2.74 2.11; Rh(s) -0.45 -1.31 -0.10; Rh(s) 0.89 1.00 -0.12; Rh(s) 2.24 -1.31 0.03; H(l) -0.26 -4.40 3.30; H(l) -1.72 -0.62 3.17; N(l) 3.84 -3.59 2.03"}}, "notes": ["Some of the clean face's values are from a cell of another width."], "doubts": ["The barrier to getting through the layer from the gas has no estimate here, and may be what limits this step."], "run_times": ["a search for a fragment's layers with the learned potential PET-MAD (220 atoms): 6,507 s on 16 vCPUs (AMD EPYC).", "anneals by molecular dynamics, and relaxations with a learned potential, and not DFT (160 atoms): 91 s on one shared H100.", "relaxations with a learned potential, and not DFT (160 atoms): 2 s on one shared H100.", "rev-vdW-DF2 relaxation of a slab in our DFT code, 4 runs (160 atoms): 304 to 665 s each on 16 vCPUs (AMD EPYC).", "rev-vdW-DF2 single point on a slab in our DFT code, with a search for lower electronic states, 3 runs (160 to 165 atoms): 145 to 1,406 s each on 16 vCPUs (AMD EPYC, Intel Xeon).", "a search for a fragment's poses with the learned potential PET-MAD (105 atoms): 525 s on 16 vCPUs (AMD EPYC).", "a search for a step's saddles with the learned potential PET-MAD, 2 runs (105 to 165 atoms): 1,933 to 3,486 s each on 16 vCPUs (Intel Xeon).", "a search for a fragment's poses among spectators with the learned potential PET-MAD (165 atoms): 1,336 s on 16 vCPUs (Intel Xeon).", "rev-vdW-DF2 search for a saddle and its ends in our DFT code, with the learned potential PET-MAD choosing the steps (165 atoms): 1,770 s on 16 vCPUs (AMD EPYC).", "r²SCAN+rVV10 single point on a slab in our DFT code, with a search for lower electronic states, 2 runs (160 to 165 atoms): 426 to 880 s each on 16 vCPUs (AMD EPYC, Intel Xeon).", "optB88-vdW single point on a slab in our DFT code, with a search for lower electronic states, 2 runs (160 to 165 atoms): 123 to 131 s each on 16 vCPUs (AMD EPYC).", "RPBE single point on a slab in our DFT code, with a search for lower electronic states, 2 runs (160 to 165 atoms): 142 to 175 s each on 16 vCPUs (AMD EPYC, Intel Xeon).", "rev-vdW-DF2 force constants of an adsorbate by finite differences in our DFT code (165 atoms): 953 s on 16 vCPUs (AMD EPYC)."]}